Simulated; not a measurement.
{"formula": "Co2NiGa4", "space_group": "I4/mmm", "property": "plasma frequency and Fermi velocity", "method": {"name": "r²SCAN", "program": "The DFT code and BoltzTraP2 26.3.1", "known_error": "In our tests on 28 metals, its plasma frequencies missed the measured ones by 13% in the median and were mostly too high, most of all in the magnets Fe and FeSn, at 1.7 and 2.6 times the measured."}, "notes": ["BoltzTraP2 interpolated the bands from 693 irreducible k-points. The sums over the Fermi surface are at 300 K, without spin–orbit coupling. The plasma frequency is Drude's, unscreened. All electrons are taken to have one mean free path λ, which isn't calculated. Correlations that make electrons heavier are left out.", "These are the figures of the magnetic order that is given, and can change much with that order.", "The remaining notes are on the crystal's structure and ground state.", "r²SCAN puts the magnetic metals Cr, Fe and Co too low in energy beside many of their compounds, so one that has been made can seem unstable, most of all where that element is among its competing phases.", "r²SCAN can give a metal moments that are too large, or that the real one lacks, and can choose the wrong order."], "structure": {"cell": {"a": 5.691, "c": 5.647}, "sites": [["Co", "4c", 0, 0.5, 0], ["Ni", "2a", 0, 0, 0], ["Ga", "8f", 0.25, 0.25, 0.25]], "relaxed_in": "r²SCAN", "starting_structure": "a calculated one from the Alexandria database"}, "values": {"plasma_frequency_eV": 4.2, "rms_fermi_velocity_1e5_m_per_s": 4.5, "resistivity_times_mean_free_path_1e-16_ohm_m2": 13.7, "lowest_plasma_frequency_eV": 4.14, "highest_plasma_frequency_eV": 4.23, "resistivity_times_mean_free_path_along_best_axis_1e-16_ohm_m2": 13.1, "resistivity_times_mean_free_path_along_worst_axis_1e-16_ohm_m2": 14.0}, "ground_state": {"method": "r²SCAN", "program": "dft", "energy_above_hull_meV_per_atom": 57, "magnetic_order": "antiferromagnetic"}, "notes_on_the_results": {"notes": ["The plasma frequency is 4.23 eV in the ab plane and 4.14 along c, with a root mean square of 4.20. On their own k-mesh, these sums have 0.44 states per eV and atom at the Fermi level.", "The resistivity times λ is 14.0 × 10⁻¹⁶ Ω m² in the ab plane and 13.1 along c, with a harmonic mean of 13.7."]}, "run_times": {"this_property": ["r²SCAN single point with band energies, 8 runs (14 atoms, 432 k-points, spin-polarised): from 21 s (bands at 50 k-points) to 57 s (bands at 320 k-points) on 16 vCPUs (AMD EPYC), summing to 5.7 min.", "BoltzTraP2, band interpolation and Boltzmann transport, 4 runs (14 atoms): from 6 s (12 bands, 50 irreducible k-points) to 14 s (14 bands, 693 irreducible k-points) on 4 vCPUs (AMD EPYC), summing to 37 s.", "Together these used 93 vCPU-minutes."]}}